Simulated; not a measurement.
{"material": "amorphous B₂Si₂O₇ on GaN", "family": "amorphous insulators on GaN and silicon carbide", "design": {"channel": "GaN", "host": "B", "guest": "Si", "share": 0.5, "nitrogen": 0}, "what": "one periodic stack of amorphous B₂Si₂O₇ and GaN(0001), with two interfaces", "formula": "Ga120B24H18N120O93Si24", "method": "Quenched from the melt with the learned potential PET-MAD, and partly relaxed in r²SCAN with the channel's inner planes held. The barriers use this stack's line-up, HSE06 edges for the channel, and dielectric-dependent PBE0 edges for the vibrating glass. The channel is two mirrored halves, whose backs are capped with hydrogen and face each other across a gap.", "check_against_measurements": {"summary": "Barriers for holes were compared with 18 photoemission values from three groups, mostly of simple oxides on GaN. A change of insulator within one group's values was 0.63 eV off, against 1.03 eV for predicting no change, but among the metal oxides alone it was hardly better than predicting no change. Barriers for electrons failed the same check (1.6 eV off, no better than no change), and oxynitrides, the interface's own dipole and the other properties are unchecked.", "properties": {"barrier for holes": {"bar": "missed, with an error in a change of 0.63 eV, where 0.5 was allowed and predicting no change gives 1.03", "least_change_taken_as_resolved": "0.65 eV"}}, "failed": {"barrier for electrons": "an error in a change of 1.63 eV, against a bar of 0.50 and 1.60 for predicting no change"}}, "known_limit": "Against 12 measured cases on GaN and SiC, ten of this method's conduction edges were within about 0.8 eV, as often high as low. MgO's was about 3 eV too low, and that of an oxide of Al and Ti 1.5 eV too high. So a change in the barrier for electrons between insulators was no better than predicting none.", "caveats": ["By our own rule, a cell is partly crystallised if its cations' strongest Bragg peak is over half a perfect crystal's. Glassy ones have 0.15 to 0.4 of it, and some lie between.", "The hybrid's gaps of these glasses can miss those of real films by about 2 eV either way. Silica's is 9.9 eV against a measured 8.9 (Afanas'ev and Stesmans, 2000), and MgO's barriers on GaN are 2.3 eV for holes and 0.1 for electrons, against a measured 1.2 and 2.8 (Supardan and colleagues, 2019)."], "against_photoemission": "This very pair wasn't compared. In the check's SiO₂ on GaN, the barrier for holes is within 0.1 eV of the median of 2 series of measurements (whose values span 1.2 eV). This design may miss by another amount.", "quench_ps": 13.8, "partly_crystallised": false, "strongest_bragg_peak_of_the_cations": 0.172, "barriers_ev": {"electrons": 4.42, "holes": 2.853}, "r2scan_gap_at_one_k_point_ev": 2.424, "largest_force_left_ev_angstrom": 0.24, "structure_from_learned_potential": {"lattice_angstrom": [[9.567, 5.524, 0.0], [-9.567, 5.524, 0.0], [0.0, 0.0, 48.242]], "sites_fractional": [["Ga", 0.9885, 0.4921, 0.5833], ["Ga", 0.1643, 0.8285, 0.5764], ["Ga", 0.0021, 0.9982, 0.5816], ["Ga", 0.1549, 0.3273, 0.5827], ["Ga", 0.3374, 0.669, 0.582], ["Ga", 0.3353, 0.1619, 0.5823], ["Ga", 0.4941, 0.4976, 0.5829], ["Ga", 0.6686, 0.8319, 0.5793], ["Ga", 0.5079, 0.9965, 0.5784], ["Ga", 0.6609, 0.3294, 0.582], ["Ga", 0.8288, 0.6637, 0.5808], ["Ga", 0.8315, 0.16, 0.5806], ["N", 0.161, 0.6595, 0.5696], ["N", 0.3347, 0.9965, 0.569], ["N", 0.171, 0.1667, 0.5694], ["N", 0.3239, 0.4955, 0.5697], ["N", 0.5012, 0.8276, 0.5656], ["N", 0.4933, 0.3304, 0.5684], ["N", 0.6616, 0.6609, 0.5679], ["N", 0.8394, 0.9993, 0.5669], ["N", 0.6697, 0.1675, 0.5676], ["N", 0.8263, 0.4959, 0.5683], ["N", 0.9999, 0.8316, 0.5678], ["N", 0.9932, 0.3311, 0.5679], ["Ga", 0.1658, 0.6637, 0.5278], ["Ga", 0.3345, 0.0011, 0.5272], ["Ga", 0.1677, 0.1675, 0.5283], ["Ga", 0.3321, 0.4991, 0.5287], ["Ga", 0.5001, 0.8318, 0.5265], ["Ga", 0.4993, 0.3336, 0.528], ["Ga", 0.6653, 0.6653, 0.5278], ["Ga", 0.8343, 0.0003, 0.5272], ["Ga", 0.6683, 0.168, 0.5274], ["Ga", 0.8324, 0.499, 0.528], ["Ga", 0.9987, 0.8333, 0.527], ["Ga", 0.9992, 0.3332, 0.5279], ["N", 0.0, 0.5, 0.5145], ["N", 0.1667, 0.8333, 0.5145], ["N", 0.0, 0.0, 0.5145], ["N", 0.1667, 0.3333, 0.5145], ["N", 0.3333, 0.6667, 0.5145], ["N", 0.3333, 0.1667, 0.5145], ["N", 0.5, 0.5, 0.5145], ["N", 0.6667, 0.8333, 0.5145], ["N", 0.5, 0.0, 0.5145], ["N", 0.6667, 0.3333, 0.5145], ["N", 0.8333, 0.6667, 0.5145], ["N", 0.8333, 0.1667, 0.5145], ["Ga", 0.0, 0.5, 0.4739], ["Ga", 0.1667, 0.8333, 0.4739], ["Ga", 0.0, 0.0, 0.4739], ["Ga", 0.1667, 0.3333, 0.4739], ["Ga", 0.3333, 0.6667, 0.4739], ["Ga", 0.3333, 0.1667, 0.4739], ["Ga", 0.5, 0.5, 0.4739], ["Ga", 0.6667, 0.8333, 0.4739], ["Ga", 0.5, 0.0, 0.4739], ["Ga", 0.6667, 0.3333, 0.4739], ["Ga", 0.8333, 0.6667, 0.4739], ["Ga", 0.8333, 0.1667, 0.4739], ["N", 0.1667, 0.6667, 0.4607], ["N", 0.3333, 1.0, 0.4607], ["N", 0.1667, 0.1667, 0.4607], ["N", 0.3333, 0.5, 0.4607], ["N", 0.5, 0.8333, 0.4607], ["N", 0.5, 0.3333, 0.4607], ["N", 0.6667, 0.6667, 0.4607], ["N", 0.8333, 1.0, 0.4607], ["N", 0.6667, 0.1667, 0.4607], ["N", 0.8333, 0.5, 0.4607], ["N", 0.0, 0.8333, 0.4607], ["N", 1.0, 0.3333, 0.4607], ["Ga", 0.1667, 0.6667, 0.4201], ["Ga", 0.3333, 1.0, 0.4201], ["Ga", 0.1667, 0.1667, 0.4201], ["Ga", 0.3333, 0.5, 0.4201], ["Ga", 0.5, 0.8333, 0.4201], ["Ga", 0.5, 0.3333, 0.4201], ["Ga", 0.6667, 0.6667, 0.4201], ["Ga", 0.8333, 1.0, 0.4201], ["Ga", 0.6667, 0.1667, 0.4201], ["Ga", 0.8333, 0.5, 0.4201], ["Ga", 0.0, 0.8333, 0.4201], ["Ga", 1.0, 0.3333, 0.4201], ["N", 0.0, 0.5, 0.4068], ["N", 0.1667, 0.8333, 0.4068], ["N", 0.0, 0.0, 0.4068], ["N", 0.1667, 0.3333, 0.4068], ["N", 0.3333, 0.6667, 0.4068], ["N", 0.3333, 0.1667, 0.4068], ["N", 0.5, 0.5, 0.4068], ["N", 0.6667, 0.8333, 0.4068], ["N", 0.5, 0.0, 0.4068], ["N", 0.6667, 0.3333, 0.4068], ["N", 0.8333, 0.6667, 0.4068], ["N", 0.8333, 0.1667, 0.4068], ["Ga", 0.0, 0.5, 0.3663], ["Ga", 0.1667, 0.8333, 0.3663], ["Ga", 0.0, 0.0, 0.3663], ["Ga", 0.1667, 0.3333, 0.3663], ["Ga", 0.3333, 0.6667, 0.3663], ["Ga", 0.3333, 0.1667, 0.3663], ["Ga", 0.5, 0.5, 0.3663], ["Ga", 0.6667, 0.8333, 0.3663], ["Ga", 0.5, 0.0, 0.3663], ["Ga", 0.6667, 0.3333, 0.3663], ["Ga", 0.8333, 0.6667, 0.3663], ["Ga", 0.8333, 0.1667, 0.3663], ["N", 0.1667, 0.6667, 0.353], ["N", 0.3333, 1.0, 0.353], ["N", 0.1667, 0.1667, 0.353], ["N", 0.3333, 0.5, 0.353], ["N", 0.5, 0.8333, 0.353], ["N", 0.5, 0.3333, 0.353], ["N", 0.6667, 0.6667, 0.353], ["N", 0.8333, 1.0, 0.353], ["N", 0.6667, 0.1667, 0.353], ["N", 0.8333, 0.5, 0.353], ["N", 0.0, 0.8333, 0.353], ["N", 1.0, 0.3333, 0.353], ["H", 0.3333, 1.0, 0.3318], ["H", 0.1667, 0.1667, 0.3318], ["H", 0.3333, 0.5, 0.3318], ["H", 0.5, 0.8333, 0.3318], ["H", 0.6667, 0.6667, 0.3318], ["H", 0.6667, 0.1667, 0.3318], ["H", 0.8333, 0.5, 0.3318], ["H", 0.0, 0.8333, 0.3318], ["H", 1.0, 0.3333, 0.3318], ["Ga", 0.9964, 0.502, 0.9997], ["Ga", 0.1685, 0.8407, 0.0033], ["Ga", 0.9989, 0.0001, 0.9989], ["Ga", 0.1637, 0.3366, 0.0059], ["Ga", 0.336, 0.668, 0.9999], ["Ga", 0.3234, 0.1605, 0.0001], ["Ga", 0.4942, 0.4859, 0.9982], ["Ga", 0.6711, 0.8377, 0.9999], ["Ga", 0.4978, 0.9929, 0.999], ["Ga", 0.6631, 0.3308, 0.0014], ["Ga", 0.8253, 0.6588, 0.995], ["Ga", 0.8328, 0.166, 0.0025], ["N", 0.1664, 0.67, 0.0122], ["N", 0.3354, 0.001, 0.0142], ["N", 0.1608, 0.1686, 0.0137], ["N", 0.3342, 0.4997, 0.0128], ["N", 0.5028, 0.8314, 0.0139], ["N", 0.4914, 0.3227, 0.015], ["N", 0.6613, 0.6613, 0.0104], ["N", 0.8383, 0.0016, 0.0149], ["N", 0.6621, 0.1617, 0.013], ["N", 0.8311, 0.502, 0.0131], ["N", 0.9938, 0.8291, 0.0109], ["N", 0.0001, 0.339, 0.015], ["Ga", 0.1667, 0.6665, 0.0536], ["Ga", 0.335, 0.0011, 0.0543], ["Ga", 0.166, 0.1658, 0.0545], ["Ga", 0.3356, 0.5014, 0.054], ["Ga", 0.5012, 0.8338, 0.0537], ["Ga", 0.4988, 0.3319, 0.0543], ["Ga", 0.6662, 0.6657, 0.0522], ["Ga", 0.8342, 1.0, 0.0544], ["Ga", 0.6651, 0.1657, 0.0536], ["Ga", 0.8331, 0.5012, 0.0533], ["Ga", 0.9975, 0.832, 0.0531], ["Ga", 0.9992, 0.3342, 0.055], ["N", 0.0, 0.5, 0.0671], ["N", 0.1667, 0.8333, 0.0671], ["N", 0.0, 0.0, 0.0671], ["N", 0.1667, 0.3333, 0.0671], ["N", 0.3333, 0.6667, 0.0671], ["N", 0.3333, 0.1667, 0.0671], ["N", 0.5, 0.5, 0.0671], ["N", 0.6667, 0.8333, 0.0671], ["N", 0.5, 0.0, 0.0671], ["N", 0.6667, 0.3333, 0.0671], ["N", 0.8333, 0.6667, 0.0671], ["N", 0.8333, 0.1667, 0.0671], ["Ga", 0.0, 0.5, 0.1077], ["Ga", 0.1667, 0.8333, 0.1077], ["Ga", 0.0, 0.0, 0.1077], ["Ga", 0.1667, 0.3333, 0.1077], ["Ga", 0.3333, 0.6667, 0.1077], ["Ga", 0.3333, 0.1667, 0.1077], ["Ga", 0.5, 0.5, 0.1077], ["Ga", 0.6667, 0.8333, 0.1077], ["Ga", 0.5, 0.0, 0.1077], ["Ga", 0.6667, 0.3333, 0.1077], ["Ga", 0.8333, 0.6667, 0.1077], ["Ga", 0.8333, 0.1667, 0.1077], ["N", 0.1667, 0.6667, 0.1209], ["N", 0.3333, 1.0, 0.1209], ["N", 0.1667, 0.1667, 0.1209], ["N", 0.3333, 0.5, 0.1209], ["N", 0.5, 0.8333, 0.1209], ["N", 0.5, 0.3333, 0.1209], ["N", 0.6667, 0.6667, 0.1209], ["N", 0.8333, 1.0, 0.1209], ["N", 0.6667, 0.1667, 0.1209], ["N", 0.8333, 0.5, 0.1209], ["N", 0.0, 0.8333, 0.1209], ["N", 1.0, 0.3333, 0.1209], ["Ga", 0.1667, 0.6667, 0.1615], ["Ga", 0.3333, 1.0, 0.1615], ["Ga", 0.1667, 0.1667, 0.1615], ["Ga", 0.3333, 0.5, 0.1615], ["Ga", 0.5, 0.8333, 0.1615], ["Ga", 0.5, 0.3333, 0.1615], ["Ga", 0.6667, 0.6667, 0.1615], ["Ga", 0.8333, 1.0, 0.1615], ["Ga", 0.6667, 0.1667, 0.1615], ["Ga", 0.8333, 0.5, 0.1615], ["Ga", 0.0, 0.8333, 0.1615], ["Ga", 1.0, 0.3333, 0.1615], ["N", 0.0, 0.5, 0.1748], ["N", 0.1667, 0.8333, 0.1748], ["N", 0.0, 0.0, 0.1748], ["N", 0.1667, 0.3333, 0.1748], ["N", 0.3333, 0.6667, 0.1748], ["N", 0.3333, 0.1667, 0.1748], ["N", 0.5, 0.5, 0.1748], ["N", 0.6667, 0.8333, 0.1748], ["N", 0.5, 0.0, 0.1748], ["N", 0.6667, 0.3333, 0.1748], ["N", 0.8333, 0.6667, 0.1748], ["N", 0.8333, 0.1667, 0.1748], ["Ga", 0.0, 0.5, 0.2153], ["Ga", 0.1667, 0.8333, 0.2153], ["Ga", 0.0, 0.0, 0.2153], ["Ga", 0.1667, 0.3333, 0.2153], ["Ga", 0.3333, 0.6667, 0.2153], ["Ga", 0.3333, 0.1667, 0.2153], ["Ga", 0.5, 0.5, 0.2153], ["Ga", 0.6667, 0.8333, 0.2153], ["Ga", 0.5, 0.0, 0.2153], ["Ga", 0.6667, 0.3333, 0.2153], ["Ga", 0.8333, 0.6667, 0.2153], ["Ga", 0.8333, 0.1667, 0.2153], ["N", 0.1667, 0.6667, 0.2286], ["N", 0.3333, 1.0, 0.2286], ["N", 0.1667, 0.1667, 0.2286], ["N", 0.3333, 0.5, 0.2286], ["N", 0.5, 0.8333, 0.2286], ["N", 0.5, 0.3333, 0.2286], ["N", 0.6667, 0.6667, 0.2286], ["N", 0.8333, 1.0, 0.2286], ["N", 0.6667, 0.1667, 0.2286], ["N", 0.8333, 0.5, 0.2286], ["N", 0.0, 0.8333, 0.2286], ["N", 1.0, 0.3333, 0.2286], ["H", 0.3333, 1.0, 0.2498], ["H", 0.1667, 0.1667, 0.2498], ["H", 0.3333, 0.5, 0.2498], ["H", 0.5, 0.8333, 0.2498], ["H", 0.6667, 0.6667, 0.2498], ["H", 0.6667, 0.1667, 0.2498], ["H", 0.8333, 0.5, 0.2498], ["H", 0.0, 0.8333, 0.2498], ["H", 1.0, 0.3333, 0.2498], ["B", 0.428, 0.5003, 0.8922], ["O", 0.3544, 0.7258, 0.6179], ["O", 0.1466, 0.7203, 0.7708], ["O", 0.414, 0.8518, 0.8397], ["O", 0.3663, 0.4278, 0.6706], ["Si", 0.7467, 0.6459, 0.9277], ["O", 0.0366, 0.0128, 0.619], ["O", 0.4809, 0.1668, 0.6647], ["O", 0.4899, 0.2198, 0.7448], ["O", 0.1686, 0.7004, 0.6824], ["O", 0.8509, 0.1042, 0.827], ["B", 0.148, 0.5675, 0.6803], ["B", 0.6553, 0.5151, 0.8017], ["O", 0.9879, 0.8886, 0.7084], ["O", 0.3397, 0.9781, 0.7696], ["O", 0.5817, 0.6737, 0.6621], ["O", 0.5191, 0.4485, 0.7924], ["O", 0.5657, 0.2537, 0.8881], ["Si", 0.2714, 0.4722, 0.8272], ["O", 0.6332, 0.8624, 0.8166], ["Si", 0.7652, 0.1353, 0.9108], ["O", 0.8723, 0.3, 0.9184], ["O", 0.9644, 0.3362, 0.8532], ["O", 0.4107, 0.6202, 0.8239], ["O", 0.1478, 0.2941, 0.6908], ["O", 0.8875, 0.8179, 0.6644], ["O", 0.2947, 0.3408, 0.8231], ["Si", 0.3369, 0.1137, 0.7577], ["O", 0.8285, 0.1121, 0.6201], ["O", 0.6881, 0.9524, 0.6584], ["B", 0.1674, 0.8028, 0.6672], ["Si", 0.3453, 0.03, 0.6546], ["O", 0.8108, 0.0928, 0.7291], ["O", 0.7809, 0.0097, 0.7751], ["Si", 0.8157, 0.1925, 0.8487], ["O", 0.9602, 0.9923, 0.9575], ["O", 0.7248, 0.6552, 0.8044], ["O", 0.4758, 0.2392, 0.8237], ["O", 0.5054, 0.8045, 0.6979], ["O", 0.6416, 0.482, 0.9189], ["O", 0.8461, 0.7101, 0.9], ["B", 0.1519, 0.0716, 0.6346], ["O", 0.0752, 0.2834, 0.8899], ["O", 0.968, 0.1589, 0.6593], ["O", 0.4405, 0.9396, 0.9636], ["Si", 0.6314, 0.8162, 0.679], ["B", 0.8576, 0.0507, 0.7511], ["O", 0.7141, 0.9157, 0.9653], ["B", 0.0963, 0.1967, 0.6705], ["O", 0.6135, 0.1997, 0.7832], ["O", 0.8242, 0.6703, 0.957], ["O", 0.7529, 0.3123, 0.6581], ["B", 0.0803, 0.3602, 0.8675], ["O", 0.939, 0.4596, 0.6195], ["B", 0.5493, 0.7233, 0.914], ["O", 0.882, 0.7437, 0.8514], ["O", 0.5333, 0.9743, 0.6145], ["B", 0.0536, 0.7637, 0.778], ["O", 0.208, 0.4622, 0.8577], ["O", 0.4929, 0.804, 0.9205], ["Si", 0.9024, 0.4515, 0.6521], ["O", 0.3016, 0.1917, 0.7822], ["B", 0.8774, 0.8487, 0.6913], ["O", 0.3561, 0.7934, 0.7343], ["Si", 0.048, 0.9586, 0.7381], ["O", 0.2468, 0.7886, 0.9293], ["O", 0.4519, 0.2196, 0.9369], ["Si", 0.5052, 0.5132, 0.6519], ["O", 0.736, 0.5157, 0.8684], ["O", 0.172, 0.1412, 0.659], ["O", 0.1702, 0.1683, 0.9242], ["O", 0.0803, 0.2816, 0.618], ["O", 0.6124, 0.0996, 0.9215], ["B", 0.825, 0.9838, 0.949], ["O", 0.8398, 0.6835, 0.6174], ["Si", 0.1177, 0.0307, 0.9426], ["B", 0.4209, 0.8609, 0.6261], ["O", 0.7591, 0.112, 0.8776], ["O", 0.5632, 0.0031, 0.7263], ["O", 0.7575, 0.8423, 0.7002], ["Si", 0.6067, 0.3025, 0.6492], ["Si", 0.3956, 0.3027, 0.8057], ["O", 0.1637, 0.4662, 0.8031], ["B", 0.4772, 0.8661, 0.7193], ["O", 0.4646, 0.4963, 0.6196], ["O", 0.1083, 0.3518, 0.9436], ["Si", 0.4671, 0.7815, 0.816], ["O", 0.7035, 0.8582, 0.6159], ["B", 0.035, 0.401, 0.7943], ["O", 0.7099, 0.2342, 0.7383], ["B", 0.298, 0.8206, 0.8527], ["Si", 0.1724, 0.3118, 0.9173], ["Si", 0.3864, 0.8012, 0.9443], ["O", 0.3641, 0.8959, 0.6476], ["O", 0.4643, 0.4178, 0.8772], ["O", 0.7209, 0.442, 0.8083], ["O", 0.9786, 0.0474, 0.7489], ["Si", 0.7916, 0.971, 0.807], ["O", 0.8771, 0.5754, 0.6632], ["O", 0.9807, 0.481, 0.9624], ["B", 0.7294, 0.9672, 0.6316], ["O", 0.6478, 0.354, 0.965], ["B", 0.6969, 0.1099, 0.7305], ["O", 0.5968, 0.4384, 0.6581], ["O", 0.4509, 0.3962, 0.9642], ["O", 0.2518, 0.5433, 0.6888], ["O", 0.2144, 0.0636, 0.735], ["B", 0.2384, 0.899, 0.9189], ["O", 0.0176, 0.8346, 0.7597], ["O", 0.9169, 0.3392, 0.7848], ["O", 0.3447, 0.664, 0.9628], ["O", 0.8233, 0.0357, 0.9234], ["O", 0.0897, 0.7793, 0.6424], ["B", 0.257, 0.4239, 0.6838], ["O", 0.1883, 0.7904, 0.8642], ["O", 0.8655, 0.2002, 0.9662], ["Si", 0.6029, 0.414, 0.8877], ["O", 0.2019, 0.0442, 0.9712], ["O", 0.2763, 0.0698, 0.6258], ["O", 0.9969, 0.7351, 0.8039], ["B", 0.9659, 0.1879, 0.6321], ["B", 0.8237, 0.6574, 0.8735], ["O", 0.1203, 0.9089, 0.9248], ["O", 0.7004, 0.2236, 0.8357], ["O", 0.5846, 0.2766, 0.6162], ["B", 0.5243, 0.3331, 0.9544], ["Si", 0.9201, 0.7159, 0.646], ["O", 0.3508, 0.0061, 0.9054], ["O", 0.4043, 0.7912, 0.7867], ["Si", 0.4963, 0.1425, 0.9138], ["O", 0.0288, 0.4567, 0.6699], ["O", 0.8969, 0.9107, 0.8109], ["Si", 0.8771, 0.759, 0.8182], ["Si", 0.9545, 0.3399, 0.9479], ["O", 0.5074, 0.6423, 0.8901], ["O", 0.3232, 0.444, 0.9111], ["Si", 0.3122, 0.8214, 0.7647], ["B", 0.606, 0.2218, 0.7555], ["O", 0.2251, 0.9405, 0.6774], ["Si", 0.6312, 0.2734, 0.8129], ["O", 0.65, 0.7193, 0.9296]]}, "structure_after_r2scan": {"lattice_angstrom": [[9.567, 5.524, 0.0], [-9.567, 5.524, 0.0], [0.0, 0.0, 48.242]], "sites_fractional": [["Ga", 0.9904, 0.4938, 0.5827], ["Ga", 0.1595, 0.8268, 0.5841], ["Ga", 0.0026, 0.0009, 0.5814], ["Ga", 0.1565, 0.3301, 0.5823], ["Ga", 0.3377, 0.671, 0.5821], ["Ga", 0.3342, 0.1638, 0.5822], ["Ga", 0.4964, 0.5, 0.5832], ["Ga", 0.6698, 0.8344, 0.5798], ["Ga", 0.5082, 0.9994, 0.5788], ["Ga", 0.6639, 0.3325, 0.5819], ["Ga", 0.8292, 0.6661, 0.5805], ["Ga", 0.8328, 0.1626, 0.5805], ["N", 0.1621, 0.6635, 0.5705], ["N", 0.3313, 0.9941, 0.5705], ["N", 0.1709, 0.1693, 0.5689], ["N", 0.3263, 0.4981, 0.5699], ["N", 0.5023, 0.8304, 0.566], ["N", 0.4951, 0.332, 0.5687], ["N", 0.6619, 0.6635, 0.5678], ["N", 0.8397, 0.0018, 0.5668], ["N", 0.6703, 0.1692, 0.5677], ["N", 0.828, 0.4987, 0.5681], ["N", 0.0021, 0.8341, 0.5686], ["N", 0.9941, 0.3322, 0.5675], ["Ga", 0.1657, 0.6661, 0.5288], ["Ga", 0.3322, 0.9988, 0.5284], ["Ga", 0.1675, 0.1678, 0.5282], ["Ga", 0.3324, 0.4997, 0.5288], ["Ga", 0.5004, 0.8321, 0.5268], ["Ga", 0.4992, 0.3338, 0.5282], ["Ga", 0.6655, 0.6658, 0.5278], ["Ga", 0.8344, 0.0005, 0.5272], ["Ga", 0.6683, 0.168, 0.5275], ["Ga", 0.8325, 0.4995, 0.528], ["Ga", 0.0007, 0.8337, 0.5279], ["Ga", 0.9992, 0.3334, 0.5277], ["N", 0.0, 0.5, 0.5145], ["N", 0.1667, 0.8333, 0.5145], ["N", 0.0, 0.0, 0.5145], ["N", 0.1667, 0.3333, 0.5145], ["N", 0.3333, 0.6667, 0.5145], ["N", 0.3333, 0.1667, 0.5145], ["N", 0.5, 0.5, 0.5145], ["N", 0.6667, 0.8333, 0.5145], ["N", 0.5, 0.0, 0.5145], ["N", 0.6667, 0.3333, 0.5145], ["N", 0.8333, 0.6667, 0.5145], ["N", 0.8333, 0.1667, 0.5145], ["Ga", 0.0, 0.5, 0.4739], ["Ga", 0.1667, 0.8333, 0.4739], ["Ga", 0.0, 0.0, 0.4739], ["Ga", 0.1667, 0.3333, 0.4739], ["Ga", 0.3333, 0.6667, 0.4739], ["Ga", 0.3333, 0.1667, 0.4739], ["Ga", 0.5, 0.5, 0.4739], ["Ga", 0.6667, 0.8333, 0.4739], ["Ga", 0.5, 0.0, 0.4739], ["Ga", 0.6667, 0.3333, 0.4739], ["Ga", 0.8333, 0.6667, 0.4739], ["Ga", 0.8333, 0.1667, 0.4739], ["N", 0.1667, 0.6667, 0.4607], ["N", 0.3333, 1.0, 0.4607], ["N", 0.1667, 0.1667, 0.4607], ["N", 0.3333, 0.5, 0.4607], ["N", 0.5, 0.8333, 0.4607], ["N", 0.5, 0.3333, 0.4607], ["N", 0.6667, 0.6667, 0.4607], ["N", 0.8333, 1.0, 0.4607], ["N", 0.6667, 0.1667, 0.4607], ["N", 0.8333, 0.5, 0.4607], ["N", 0.0, 0.8333, 0.4607], ["N", 1.0, 0.3333, 0.4607], ["Ga", 0.1667, 0.6667, 0.4201], ["Ga", 0.3333, 1.0, 0.4201], ["Ga", 0.1667, 0.1667, 0.4201], ["Ga", 0.3333, 0.5, 0.4201], ["Ga", 0.5, 0.8333, 0.4201], ["Ga", 0.5, 0.3333, 0.4201], ["Ga", 0.6667, 0.6667, 0.4201], ["Ga", 0.8333, 1.0, 0.4201], ["Ga", 0.6667, 0.1667, 0.4201], ["Ga", 0.8333, 0.5, 0.4201], ["Ga", 0.0, 0.8333, 0.4201], ["Ga", 1.0, 0.3333, 0.4201], ["N", 0.0, 0.5, 0.4068], ["N", 0.1667, 0.8333, 0.4068], ["N", 0.0, 0.0, 0.4068], ["N", 0.1667, 0.3333, 0.4068], ["N", 0.3333, 0.6667, 0.4068], ["N", 0.3333, 0.1667, 0.4068], ["N", 0.5, 0.5, 0.4068], ["N", 0.6667, 0.8333, 0.4068], ["N", 0.5, 0.0, 0.4068], ["N", 0.6667, 0.3333, 0.4068], ["N", 0.8333, 0.6667, 0.4068], ["N", 0.8333, 0.1667, 0.4068], ["Ga", 0.0, 0.5, 0.3663], ["Ga", 0.1667, 0.8333, 0.3663], ["Ga", 0.0, 0.0, 0.3663], ["Ga", 0.1667, 0.3333, 0.3663], ["Ga", 0.3333, 0.6667, 0.3663], ["Ga", 0.3333, 0.1667, 0.3663], ["Ga", 0.5, 0.5, 0.3663], ["Ga", 0.6667, 0.8333, 0.3663], ["Ga", 0.5, 0.0, 0.3663], ["Ga", 0.6667, 0.3333, 0.3663], ["Ga", 0.8333, 0.6667, 0.3663], ["Ga", 0.8333, 0.1667, 0.3663], ["N", 0.1667, 0.6667, 0.353], ["N", 0.3333, 1.0, 0.353], ["N", 0.1667, 0.1667, 0.353], ["N", 0.3333, 0.5, 0.353], ["N", 0.5, 0.8333, 0.353], ["N", 0.5, 0.3333, 0.353], ["N", 0.6667, 0.6667, 0.353], ["N", 0.8333, 1.0, 0.353], ["N", 0.6667, 0.1667, 0.353], ["N", 0.8333, 0.5, 0.353], ["N", 0.0, 0.8333, 0.353], ["N", 1.0, 0.3333, 0.353], ["H", 0.3333, 1.0, 0.3318], ["H", 0.1667, 0.1667, 0.3318], ["H", 0.3333, 0.5, 0.3318], ["H", 0.5, 0.8333, 0.3318], ["H", 0.6667, 0.6667, 0.3318], ["H", 0.6667, 0.1667, 0.3318], ["H", 0.8333, 0.5, 0.3318], ["H", 0.0, 0.8333, 0.3318], ["H", 1.0, 0.3333, 0.3318], ["Ga", 0.9975, 0.5032, 1.0], ["Ga", 0.1698, 0.8418, 0.0029], ["Ga", 0.9995, 0.0006, 0.9987], ["Ga", 0.1641, 0.3373, 0.0044], ["Ga", 0.3375, 0.6694, 0.9999], ["Ga", 0.3253, 0.1617, 0.9997], ["Ga", 0.4947, 0.4846, 0.9978], ["Ga", 0.6725, 0.8388, 0.9993], ["Ga", 0.5003, 0.9947, 0.9993], ["Ga", 0.6646, 0.3318, 0.0013], ["Ga", 0.8263, 0.6599, 0.9951], ["Ga", 0.8343, 0.1671, 0.0024], ["N", 0.1676, 0.6713, 0.0123], ["N", 0.337, 0.0019, 0.0141], ["N", 0.1619, 0.1695, 0.0133], ["N", 0.3352, 0.4998, 0.0124], ["N", 0.5049, 0.8325, 0.014], ["N", 0.4931, 0.3231, 0.015], ["N", 0.6616, 0.6617, 0.0103], ["N", 0.8395, 0.0025, 0.0147], ["N", 0.6645, 0.1634, 0.0132], ["N", 0.8319, 0.5031, 0.0132], ["N", 0.995, 0.8304, 0.011], ["N", 0.0017, 0.3401, 0.015], ["Ga", 0.1667, 0.6667, 0.0535], ["Ga", 0.3352, 0.0012, 0.0542], ["Ga", 0.1659, 0.1663, 0.0541], ["Ga", 0.3354, 0.501, 0.0536], ["Ga", 0.5016, 0.834, 0.0537], ["Ga", 0.499, 0.332, 0.0542], ["Ga", 0.666, 0.6658, 0.052], ["Ga", 0.8341, 0.0, 0.0542], ["Ga", 0.6654, 0.166, 0.0536], ["Ga", 0.833, 0.5013, 0.0533], ["Ga", 0.9975, 0.832, 0.053], ["Ga", 0.9998, 0.3344, 0.0548], ["N", 0.0, 0.5, 0.0671], ["N", 0.1667, 0.8333, 0.0671], ["N", 0.0, 0.0, 0.0671], ["N", 0.1667, 0.3333, 0.0671], ["N", 0.3333, 0.6667, 0.0671], ["N", 0.3333, 0.1667, 0.0671], ["N", 0.5, 0.5, 0.0671], ["N", 0.6667, 0.8333, 0.0671], ["N", 0.5, 0.0, 0.0671], ["N", 0.6667, 0.3333, 0.0671], ["N", 0.8333, 0.6667, 0.0671], ["N", 0.8333, 0.1667, 0.0671], ["Ga", 0.0, 0.5, 0.1077], ["Ga", 0.1667, 0.8333, 0.1077], ["Ga", 0.0, 0.0, 0.1077], ["Ga", 0.1667, 0.3333, 0.1077], ["Ga", 0.3333, 0.6667, 0.1077], ["Ga", 0.3333, 0.1667, 0.1077], ["Ga", 0.5, 0.5, 0.1077], ["Ga", 0.6667, 0.8333, 0.1077], ["Ga", 0.5, 0.0, 0.1077], ["Ga", 0.6667, 0.3333, 0.1077], ["Ga", 0.8333, 0.6667, 0.1077], ["Ga", 0.8333, 0.1667, 0.1077], ["N", 0.1667, 0.6667, 0.1209], ["N", 0.3333, 1.0, 0.1209], ["N", 0.1667, 0.1667, 0.1209], ["N", 0.3333, 0.5, 0.1209], ["N", 0.5, 0.8333, 0.1209], ["N", 0.5, 0.3333, 0.1209], ["N", 0.6667, 0.6667, 0.1209], ["N", 0.8333, 1.0, 0.1209], ["N", 0.6667, 0.1667, 0.1209], ["N", 0.8333, 0.5, 0.1209], ["N", 0.0, 0.8333, 0.1209], ["N", 1.0, 0.3333, 0.1209], ["Ga", 0.1667, 0.6667, 0.1615], ["Ga", 0.3333, 1.0, 0.1615], ["Ga", 0.1667, 0.1667, 0.1615], ["Ga", 0.3333, 0.5, 0.1615], ["Ga", 0.5, 0.8333, 0.1615], ["Ga", 0.5, 0.3333, 0.1615], ["Ga", 0.6667, 0.6667, 0.1615], ["Ga", 0.8333, 1.0, 0.1615], ["Ga", 0.6667, 0.1667, 0.1615], ["Ga", 0.8333, 0.5, 0.1615], ["Ga", 0.0, 0.8333, 0.1615], ["Ga", 1.0, 0.3333, 0.1615], ["N", 0.0, 0.5, 0.1748], ["N", 0.1667, 0.8333, 0.1748], ["N", 0.0, 0.0, 0.1748], ["N", 0.1667, 0.3333, 0.1748], ["N", 0.3333, 0.6667, 0.1748], ["N", 0.3333, 0.1667, 0.1748], ["N", 0.5, 0.5, 0.1748], ["N", 0.6667, 0.8333, 0.1748], ["N", 0.5, 0.0, 0.1748], ["N", 0.6667, 0.3333, 0.1748], ["N", 0.8333, 0.6667, 0.1748], ["N", 0.8333, 0.1667, 0.1748], ["Ga", 0.0, 0.5, 0.2153], ["Ga", 0.1667, 0.8333, 0.2153], ["Ga", 0.0, 0.0, 0.2153], ["Ga", 0.1667, 0.3333, 0.2153], ["Ga", 0.3333, 0.6667, 0.2153], ["Ga", 0.3333, 0.1667, 0.2153], ["Ga", 0.5, 0.5, 0.2153], ["Ga", 0.6667, 0.8333, 0.2153], ["Ga", 0.5, 0.0, 0.2153], ["Ga", 0.6667, 0.3333, 0.2153], ["Ga", 0.8333, 0.6667, 0.2153], ["Ga", 0.8333, 0.1667, 0.2153], ["N", 0.1667, 0.6667, 0.2286], ["N", 0.3333, 1.0, 0.2286], ["N", 0.1667, 0.1667, 0.2286], ["N", 0.3333, 0.5, 0.2286], ["N", 0.5, 0.8333, 0.2286], ["N", 0.5, 0.3333, 0.2286], ["N", 0.6667, 0.6667, 0.2286], ["N", 0.8333, 1.0, 0.2286], ["N", 0.6667, 0.1667, 0.2286], ["N", 0.8333, 0.5, 0.2286], ["N", 0.0, 0.8333, 0.2286], ["N", 1.0, 0.3333, 0.2286], ["H", 0.3333, 1.0, 0.2498], ["H", 0.1667, 0.1667, 0.2498], ["H", 0.3333, 0.5, 0.2498], ["H", 0.5, 0.8333, 0.2498], ["H", 0.6667, 0.6667, 0.2498], ["H", 0.6667, 0.1667, 0.2498], ["H", 0.8333, 0.5, 0.2498], ["H", 0.0, 0.8333, 0.2498], ["H", 1.0, 0.3333, 0.2498], ["B", 0.4316, 0.507, 0.8924], ["O", 0.3604, 0.7302, 0.6185], ["O", 0.1911, 0.7258, 0.7763], ["O", 0.4478, 0.8461, 0.8449], ["O", 0.3876, 0.4401, 0.6718], ["Si", 0.7452, 0.6446, 0.9278], ["O", 0.0401, 0.0244, 0.619], ["O", 0.4901, 0.1777, 0.664], ["O", 0.5164, 0.2071, 0.7395], ["O", 0.1901, 0.7193, 0.673], ["O", 0.8924, 0.1191, 0.8285], ["B", 0.1704, 0.5875, 0.6749], ["B", 0.6913, 0.5294, 0.8008], ["O", 0.0026, 0.8702, 0.7095], ["O", 0.3728, 0.9865, 0.771], ["O", 0.6012, 0.6867, 0.6618], ["O", 0.5569, 0.4642, 0.7906], ["O", 0.5693, 0.2582, 0.8864], ["Si", 0.3044, 0.4765, 0.8262], ["O", 0.6738, 0.8722, 0.8213], ["Si", 0.7753, 0.1418, 0.9095], ["O", 0.8796, 0.3043, 0.9187], ["O", 0.9911, 0.3544, 0.8529], ["O", 0.4464, 0.6241, 0.8245], ["O", 0.1623, 0.3197, 0.6901], ["O", 0.9234, 0.8368, 0.663], ["O", 0.3267, 0.3465, 0.8199], ["Si", 0.3678, 0.1135, 0.7553], ["O", 0.8356, 0.1202, 0.6201], ["O", 0.7044, 0.9634, 0.6588], ["B", 0.2033, 0.8249, 0.6563], ["Si", 0.3487, 0.0566, 0.652], ["O", 0.8632, 0.1065, 0.7328], ["O", 0.8198, 0.0134, 0.778], ["Si", 0.8464, 0.2077, 0.8477], ["O", 0.9662, 0.9968, 0.957], ["O", 0.7616, 0.6693, 0.8047], ["O", 0.5088, 0.2493, 0.8205], ["O", 0.5343, 0.8172, 0.6996], ["O", 0.6413, 0.4811, 0.9187], ["O", 0.8482, 0.7102, 0.9008], ["B", 0.1562, 0.0943, 0.6337], ["O", 0.092, 0.3025, 0.8912], ["O", 0.9759, 0.1797, 0.6598], ["O", 0.4588, 0.9504, 0.9633], ["Si", 0.6555, 0.828, 0.6793], ["B", 0.8975, 0.0486, 0.7541], ["O", 0.7204, 0.9163, 0.9649], ["B", 0.1059, 0.2201, 0.6703], ["O", 0.6479, 0.2205, 0.7795], ["O", 0.8218, 0.6684, 0.9573], ["O", 0.7674, 0.3283, 0.6602], ["B", 0.1055, 0.3725, 0.8672], ["O", 0.9376, 0.455, 0.6185], ["B", 0.5506, 0.7258, 0.9137], ["O", 0.9093, 0.7432, 0.8532], ["O", 0.5412, 0.9792, 0.6152], ["B", 0.0913, 0.7638, 0.7807], ["O", 0.2369, 0.4588, 0.8566], ["O", 0.4942, 0.8066, 0.9201], ["Si", 0.9167, 0.4627, 0.6514], ["O", 0.3432, 0.2091, 0.7775], ["B", 0.905, 0.8523, 0.6906], ["O", 0.3923, 0.7984, 0.738], ["Si", 0.0735, 0.9404, 0.7386], ["O", 0.2529, 0.8021, 0.9313], ["O", 0.457, 0.2178, 0.9355], ["Si", 0.5222, 0.526, 0.652], ["O", 0.7339, 0.5213, 0.8681], ["O", 0.18, 0.1635, 0.6583], ["O", 0.1796, 0.1801, 0.9254], ["O", 0.0867, 0.2919, 0.6179], ["O", 0.6194, 0.1025, 0.9187], ["B", 0.8299, 0.9871, 0.9484], ["O", 0.8331, 0.6862, 0.6172], ["Si", 0.1242, 0.0375, 0.9422], ["B", 0.425, 0.8661, 0.6251], ["O", 0.7814, 0.1272, 0.8764], ["O", 0.6143, 0.9956, 0.7339], ["O", 0.7867, 0.8529, 0.6987], ["Si", 0.6227, 0.316, 0.6496], ["Si", 0.4315, 0.3145, 0.8022], ["O", 0.2002, 0.4803, 0.8025], ["B", 0.5157, 0.8703, 0.7236], ["O", 0.4753, 0.5051, 0.62], ["O", 0.1154, 0.3579, 0.9455], ["Si", 0.5075, 0.7891, 0.8195], ["O", 0.7098, 0.8662, 0.616], ["B", 0.0703, 0.4247, 0.7948], ["O", 0.7453, 0.2375, 0.7354], ["B", 0.3291, 0.7951, 0.8582], ["Si", 0.1845, 0.3251, 0.9188], ["Si", 0.3937, 0.8097, 0.9445], ["O", 0.3508, 0.9093, 0.6424], ["O", 0.4614, 0.419, 0.8776], ["O", 0.7554, 0.4554, 0.8077], ["O", 0.0086, 0.0288, 0.7517], ["Si", 0.8305, 0.9795, 0.8101], ["O", 0.9062, 0.5972, 0.6609], ["O", 0.9809, 0.4821, 0.9629], ["B", 0.7399, 0.976, 0.6317], ["O", 0.6485, 0.3496, 0.9648], ["B", 0.7436, 0.1139, 0.7333], ["O", 0.6158, 0.4532, 0.6581], ["O", 0.4488, 0.3867, 0.9645], ["O", 0.277, 0.5685, 0.6841], ["O", 0.239, 0.0478, 0.7338], ["B", 0.2452, 0.9074, 0.9183], ["O", 0.0505, 0.8174, 0.7596], ["O", 0.9498, 0.3696, 0.7868], ["O", 0.3486, 0.6717, 0.9629], ["O", 0.8281, 0.0391, 0.9228], ["O", 0.1043, 0.791, 0.6307], ["B", 0.2773, 0.4451, 0.6824], ["O", 0.2169, 0.7461, 0.87], ["O", 0.8699, 0.2011, 0.9662], ["Si", 0.6018, 0.417, 0.8871], ["O", 0.2062, 0.0437, 0.9707], ["O", 0.288, 0.1057, 0.6238], ["O", 0.0345, 0.7461, 0.8065], ["B", 0.9719, 0.2012, 0.6322], ["B", 0.8318, 0.6586, 0.8742], ["O", 0.1281, 0.9212, 0.923], ["O", 0.7294, 0.2285, 0.8324], ["O", 0.6018, 0.2864, 0.6169], ["B", 0.5254, 0.3279, 0.9539], ["Si", 0.9387, 0.7308, 0.6424], ["O", 0.3565, 0.0073, 0.9033], ["O", 0.4541, 0.8165, 0.7907], ["Si", 0.5021, 0.1447, 0.9116], ["O", 0.048, 0.4706, 0.6676], ["O", 0.9369, 0.9213, 0.8146], ["Si", 0.9115, 0.7661, 0.8201], ["Si", 0.9587, 0.3426, 0.9483], ["O", 0.512, 0.6485, 0.8893], ["O", 0.3363, 0.4575, 0.9135], ["Si", 0.3534, 0.8319, 0.7685], ["B", 0.6373, 0.2255, 0.7514], ["O", 0.2159, 0.9494, 0.67], ["Si", 0.6652, 0.286, 0.81], ["O", 0.647, 0.7165, 0.9299]]}, "definitions": "The barrier for holes is the channel's valence edge less the insulator's, and that for electrons is the insulator's conduction edge less the channel's. By our own rule, the glass's valence edge passes over one filled level for every 20 anions, which in oxides usually puts it 0.2 to 0.7 eV under the highest, and with nitrogen can put it further. Its conduction edge passes over up to as many empty levels that are spread over fewer than ten atoms.", "run_times": ["r²SCAN and HSE06 on the channel's crystal (4 atoms): 11 s on 16 vCPUs (Intel Xeon).", "melt, quench and vibrations of the glass with PET-MAD, 6 runs (121 atoms): 1,122 to 1,188 s each on 4 vCPUs (Intel Xeon).", "r²SCAN relaxation of the glass in the DFT code, 6 runs (121 atoms): 136 to 361 s each on 16 vCPUs (AMD EPYC, Intel Xeon).", "levels of the glass in the DFT code, once with HSE06 and twice with dielectric-dependent PBE0, 6 runs (121 atoms): 180 to 384 s each on 16 vCPUs (AMD EPYC, Intel Xeon).", "melt and quench of the insulator on the channel with PET-MAD, 10 runs (309 atoms): 1,429 to 2,361 s each on 16 vCPUs (AMD EPYC).", "r²SCAN relaxation of the stack in the DFT code, 10 runs (399 atoms): 293 to 725 s each on 16 vCPUs (AMD EPYC, Intel Xeon)."]}